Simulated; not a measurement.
{"material": "amorphous C₃₈Si₃₇H₂₅ at 1.793 g/cm³", "family": "covalent amorphous films", "design": {"base": "Si", "second": "H", "second_percent": 25, "third": "C", "third_percent": 38, "fourth": null, "fourth_percent": 0, "packing": 75}, "nominal_atomic_percent": {"C": 38.0, "H": 25.0, "Si": 37.0}, "method": "One cell of this glass, which learned potentials quenched from the melt and DFT then relaxed. One cell's values scatter about the glass's. Springs hindered gas molecules from forming while it was hot, and where there is Si they also hinder any O from bonding to C or H. The density is an input. So fast a quench leaves far more dangling bonds than a real film has, and the composition may really crystallise or unmix. VASP then calculated the cells in r²SCAN+rVV10 at one k-point, without spin. A cell counts as relaxed if no force is over 0.15 eV/Å. A learned potential proposes how the ions follow a strain or a field, and directions in which it slides are pinned. That can leave one cell's modulus a fifth too high. The moduli are Voigt's averages, an upper bound. Neighbours are counted within 0.4 Å of the sum of their covalent radii but not across four-membered rings, and their means are over the atoms other than hydrogen. The mean bond length averages each kind of bond's median, and leaves out bonds to hydrogen. The formation energy is from the elements' crystals and molecules, whose runs had their own cutoff and k-meshes, with no correction. The electrons' responses are plain r²SCAN's. The spectrum is of independent electrons on a finer mesh, with the empty bands raised by HSE06's shift. The index is at 633 nm, from ε∞ in a finite field, with that spectrum's dispersion. A defect's absorption can pull a cell's index below √ε∞.", "check_against_measurements": {"summary": "Against measurements on deposited films, at their measured densities, this method's mean error, and its root-mean-square error in a change, were: Young's modulus 15% high and 31% (9 cases, and 4 with no value); index 31% high and 76% (10 cases, and 7 with no value); dielectric constant κ 4% low and 23% (13 cases, and 1 with no value). Over amorphous materials of all sorts, they were 1% high and 2% for 50 bond lengths, and 1% high and 13% for 53 coordination numbers. The index did no better than predicting no change. No formation energy or thermal conductivity was compared.", "properties": {"Young's modulus": {"bar": "missed, with an error in a change of 31%, against a bar of 22% and 143% for predicting no change", "least_change_taken_as_resolved": "37%"}, "dielectric constant κ": {"bar": "missed, with an error in a change of 23%, against a bar of 15% and 40% for predicting no change", "least_change_taken_as_resolved": "27%"}, "mean bond length": {"bar": "missed, with an error in a change of 2.7% among films, against a bar of 2% and 22% for predicting no change", "least_change_taken_as_resolved": "4%"}, "mean coordination number": {"bar": "missed, with an error in a change of 13% (15% among films), against a bar of 10% and 69% for predicting no change", "least_change_taken_as_resolved": "17%"}}, "failed": {"refractive index": "an error in a change of 76%, against a bar of 3.5% and 18% for predicting no change"}}, "atoms_in_the_cell": {"C": 46, "H": 30, "Si": 45}, "density_g_per_cm3": 1.793, "youngs_modulus_gpa": 105.933, "mean_coordination": 3.912, "mean_bond_length_angstrom": 1.91, "formation_energy_ev_per_atom": 0.111, "pressure_gpa": -2.982, "bulk_modulus_gpa": 57.722, "shear_modulus_gpa": 44.356, "hse06_gap_between_levels_at_gamma_ev": 0.041, "failures": ["It gave no response to a field. Its gap in r²SCAN is under 0.25 eV, which is too narrow for a finite field."], "structure_from_the_learned_potential": {"cubic_cell_side_angstrom": 11.959, "positions_angstrom": {"C": [[8.717, 4.106, 10.632], [0.992, 3.739, 6.602], [6.378, 10.378, 2.429], [0.147, 3.765, 3.331], [1.582, 1.955, 0.941], [9.104, 1.325, 0.32], [3.84, 0.26, 2.805], [9.105, 11.624, 3.124], [9.575, 7.244, 10.932], [11.823, 7.803, 5.819], [0.733, 11.797, 11.174], [3.147, 3.36, 10.719], [1.3, 6.87, 3.319], [11.24, 2.488, 10.524], [2.198, 9.282, 4.555], [6.732, 1.403, 2.203], [0.389, 0.96, 7.992], [2.342, 7.623, 2.285], [11.141, 9.088, 3.31], [11.749, 10.973, 5.056], [3.628, 0.289, 11.726], [10.932, 1.588, 5.343], [10.574, 4.568, 0.71], [10.424, 10.353, 0.571], [10.254, 4.236, 5.85], [1.845, 4.984, 1.209], [1.358, 10.621, 1.868], [11.152, 4.907, 8.811], [9.549, 2.422, 8.049], [2.831, 9.399, 11.749], [11.22, 6.658, 6.156], [7.755, 5.733, 1.034], [11.837, 7.541, 0.836], [10.046, 6.124, 3.25], [4.861, 6.049, 1.652], [7.205, 4.238, 1.197], [1.848, 2.969, 9.944], [8.699, 8.553, 1.588], [9.332, 2.896, 2.881], [5.66, 5.032, 11.175], [6.278, 2.0, 11.079], [7.488, 11.066, 11.827], [4.347, 2.889, 1.222], [5.973, 8.313, 11.774], [11.4, 0.759, 2.33], [3.284, 6.612, 11.174]], "H": [[4.516, 7.858, 4.036], [6.546, 8.439, 10.842], [3.297, 0.307, 3.751], [0.937, 0.215, 8.571], [4.38, 8.619, 9.561], [1.909, 4.189, 6.205], [1.63, 0.839, 5.686], [8.635, 7.562, 10.472], [2.541, 9.906, 5.384], [10.301, 7.08, 10.131], [7.383, 6.96, 3.483], [0.048, 11.374, 10.436], [6.528, 1.597, 10.091], [3.966, 5.244, 8.874], [6.732, 0.065, 4.587], [6.938, 10.95, 10.885], [6.848, 3.683, 3.79], [1.655, 1.648, 3.572], [2.293, 6.814, 10.744], [3.462, 9.827, 0.588], [9.723, 11.579, 10.127], [9.507, 9.301, 5.693], [4.852, 2.468, 3.906], [2.743, 4.565, 3.784], [2.942, 2.002, 7.536], [5.061, 6.293, 2.693], [2.657, 10.929, 9.403], [2.45, 6.797, 5.925], [8.42, 6.33, 5.531], [8.206, 2.264, 5.632]], "Si": [[3.117, 6.357, 1.084], [1.518, 8.81, 1.056], [10.204, 8.424, 0.305], [9.659, 1.303, 2.098], [3.479, 8.682, 3.346], [6.996, 3.756, 11.257], [7.217, 0.964, 0.417], [1.621, 2.492, 7.997], [9.735, 9.975, 2.324], [9.895, 2.956, 11.679], [9.291, 11.509, 11.574], [4.142, 8.286, 10.991], [0.251, 0.508, 6.139], [0.795, 10.166, 3.623], [9.193, 5.556, 11.78], [10.883, 9.311, 5.145], [2.66, 3.406, 0.639], [4.935, 1.774, 2.597], [7.072, 9.522, 0.968], [5.357, 4.385, 1.068], [1.564, 7.621, 5.068], [11.536, 4.964, 7.054], [10.423, 4.314, 2.584], [1.523, 4.999, 3.045], [0.278, 4.18, 10.102], [9.779, 5.872, 5.151], [2.653, 0.288, 1.337], [0.884, 1.699, 11.148], [7.585, 3.1, 2.625], [11.495, 7.338, 2.725], [11.919, 11.396, 0.962], [11.708, 3.277, 5.106], [10.865, 1.651, 8.888], [4.029, 5.034, 10.352], [0.675, 2.096, 2.538], [4.679, 10.554, 2.629], [9.527, 2.555, 6.216], [4.395, 1.931, 11.461], [2.524, 11.092, 10.882], [10.684, 0.234, 4.048], [8.429, 6.86, 2.432], [7.251, 11.811, 3.21], [6.157, 6.522, 0.321], [9.679, 3.907, 9.083], [0.237, 5.496, 0.261]]}}, "structure_relaxed_by_dft": {"cubic_cell_side_angstrom": 11.959, "positions_angstrom": {"C": [[8.707, 4.119, 10.61], [1.019, 3.714, 6.594], [6.358, 10.371, 2.454], [0.151, 3.768, 3.329], [1.583, 1.946, 0.943], [9.098, 1.344, 0.314], [3.818, 0.256, 2.834], [9.099, 11.651, 3.115], [9.58, 7.247, 10.926], [11.847, 7.832, 5.832], [0.737, 11.807, 11.171], [3.137, 3.373, 10.726], [1.3, 6.871, 3.318], [11.242, 2.484, 10.514], [2.224, 9.281, 4.52], [6.712, 1.414, 2.228], [0.372, 0.947, 7.994], [2.333, 7.615, 2.267], [11.141, 9.106, 3.284], [11.759, 10.963, 5.051], [3.615, 0.285, 11.766], [10.959, 1.586, 5.324], [10.557, 4.547, 0.698], [10.425, 10.359, 0.56], [10.28, 4.236, 5.826], [1.833, 4.986, 1.187], [1.367, 10.626, 1.851], [11.153, 4.909, 8.782], [9.542, 2.431, 8.051], [2.832, 9.394, 11.726], [11.231, 6.664, 6.148], [7.761, 5.742, 1.044], [11.826, 7.535, 0.828], [10.041, 6.138, 3.258], [4.849, 6.044, 1.659], [7.218, 4.232, 1.198], [1.841, 2.992, 9.973], [8.695, 8.561, 1.591], [9.317, 2.922, 2.824], [5.662, 5.026, 11.205], [6.276, 1.988, 11.091], [7.477, 11.08, 11.856], [4.345, 2.883, 1.237], [5.98, 8.317, 11.786], [11.406, 0.753, 2.32], [3.29, 6.616, 11.15]], "H": [[4.525, 7.854, 4.007], [6.578, 8.436, 10.862], [3.29, 0.3, 3.796], [0.904, 0.187, 8.577], [4.419, 8.639, 9.552], [1.945, 4.171, 6.215], [1.662, 0.824, 5.705], [8.642, 7.542, 10.434], [2.572, 9.915, 5.343], [10.33, 7.079, 10.142], [7.377, 6.976, 3.505], [0.05, 11.393, 10.422], [6.521, 1.575, 10.101], [4.029, 5.237, 8.869], [6.738, 0.043, 4.623], [6.923, 10.963, 10.914], [6.872, 3.697, 3.851], [1.672, 1.659, 3.576], [2.296, 6.839, 10.728], [3.442, 9.813, 0.597], [9.71, 11.583, 10.121], [9.495, 9.3, 5.662], [4.838, 2.476, 3.939], [2.767, 4.532, 3.737], [2.937, 1.95, 7.622], [5.012, 6.282, 2.712], [2.655, 10.954, 9.399], [2.485, 6.805, 5.919], [8.378, 6.281, 5.516], [8.25, 2.239, 5.6]], "Si": [[3.112, 6.355, 1.06], [1.507, 8.804, 1.042], [10.187, 8.427, 0.304], [9.668, 1.272, 2.075], [3.489, 8.665, 3.307], [7.001, 3.746, 11.268], [7.207, 0.971, 0.44], [1.603, 2.487, 7.998], [9.739, 9.988, 2.312], [9.889, 2.959, 11.649], [9.285, 11.511, 11.573], [4.165, 8.289, 10.977], [0.27, 0.495, 6.138], [0.806, 10.151, 3.607], [9.174, 5.569, 11.772], [10.888, 9.297, 5.13], [2.659, 3.401, 0.649], [4.912, 1.775, 2.63], [7.07, 9.519, 0.985], [5.347, 4.384, 1.074], [1.572, 7.627, 5.077], [11.574, 4.984, 7.015], [10.443, 4.354, 2.606], [1.529, 4.999, 3.039], [0.236, 4.179, 10.097], [9.773, 5.891, 5.18], [2.622, 0.264, 1.392], [0.87, 1.712, 11.149], [7.533, 3.107, 2.648], [11.492, 7.344, 2.731], [11.918, 11.399, 0.956], [11.746, 3.279, 5.111], [10.855, 1.641, 8.893], [4.042, 5.04, 10.352], [0.678, 2.096, 2.547], [4.646, 10.55, 2.588], [9.563, 2.558, 6.211], [4.412, 1.939, 11.5], [2.512, 11.082, 10.879], [10.697, 0.22, 4.044], [8.419, 6.869, 2.449], [7.237, 11.817, 3.229], [6.16, 6.53, 0.344], [9.652, 3.93, 9.057], [0.215, 5.54, 0.292]]}}, "run_times": ["melt and quenches on learned NEPs in LAMMPS, and an anneal on PET-MAD-S 1.6, 6 runs (119 to 121 atoms): 5,315 to 5,813 s each on 4 vCPUs (AMD EPYC).", "r²SCAN+rVV10 relaxation in VASP, 6 runs (119 to 121 atoms): 696 to 1,643 s each on 16 vCPUs (AMD EPYC, Intel Xeon).", "r²SCAN response to a field in VASP, 2 runs (120 to 121 atoms): 746 to 1,834 s each on 16 vCPUs (AMD EPYC, Intel Xeon).", "r²SCAN response to a field in VASP (again, by damped steps, as the Born charges had missed their sum rule), 2 runs (120 to 121 atoms): 1,378 to 4,973 s each on 16 vCPUs (AMD EPYC, Intel Xeon).", "r²SCAN+rVV10 force constants in VASP, 2 runs (120 to 121 atoms): 771 to 1,187 s each on 16 vCPUs (AMD EPYC, Intel Xeon).", "r²SCAN+rVV10 elastic constants in VASP, 6 runs (119 to 121 atoms): 1,138 to 2,838 s each on 16 vCPUs (AMD EPYC, Intel Xeon).", "HSE06 levels in VASP, 4 runs (119 to 121 atoms): 129 to 1,178 s each on 16 vCPUs (AMD EPYC, Intel Xeon).", "r²SCAN optical spectrum in VASP, 4 runs (119 to 121 atoms): 382 to 863 s each on 16 vCPUs (AMD EPYC, Intel Xeon).", "r²SCAN response to a field in VASP, with no result, 2 runs: 82 to 118 s each on 16 vCPUs (AMD EPYC, Intel Xeon)."]}